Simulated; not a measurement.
{"material": "amorphous SiO₂/largely crystalline HfO₂ with an oxide layer of 75% P and 25% Al", "family": "dipole layers between amorphous silica and largely crystalline hafnia", "design": {"dopant": "P", "codopant": "Al", "share": 25}, "added_cations_1e14_per_cm2": {"Al": 1.81, "P": 5.44}, "method": "Learned potentials made this structure. NEP89 quenched the two films, and PET-MAD relaxed them, and then, with every mass set to 25 u, melted the middle of the stack at 5000 K, held it at 3200 K for 4.5 ps, cooled it to 1400 K in 9 ps and then to 100 K, and relaxed it. r²SCAN at 500 eV (PAW, Γ point, dipole correction) then relaxed it for up to 12 steps, towards 0.12 eV/Å. Atoms tagged 0 stayed where the potentials put them, and those tagged 2 moved as one body. The undoped stacks' and crystalline oxides' values were calculated beforehand in the DFT code, with the same PAW files. A threshold shift is the vacuum step of a blank, which is the same stack with a layer of HfO₂, less this stack's. In trials with P alone, no chain of bonds joined the silica to the hafnia in 3 of 16 cells. The shift of such a cell is that of two separate faces with the oxide between them, and not of a bonded gate stack.", "check_against_measurements": "This method missed its check: for six elements, differences between mean shifts were 0.32 V off, where 0.25 was allowed and predicting no change gives 0.44. That supports a large change's direction, and not its size. The other quantities are unchecked. Measured with Al alone, in other stacks: +40 mV for each 10¹⁴/cm² (Suarez-Segovia et al., IEEE Electron Device Letters), and +0.12 V for 0.56 nm of its oxide (Zheng et al., IEEE Transactions on Electron Devices, 2022). No measured shift was compared for P.", "limits": "There is no silicon channel, gate metal or fixed charge, and the layer was put at the interface by hand. The potentials have no explicit long-range electrostatics. PET-MAD's energies favour large dipoles more than r²SCAN's do, so it probably exaggerates differences between layers. The slab's free faces can set its gap. The melt's height is fixed by an assumed volume for each oxide, which the added thickness mostly repeats.", "note": "This is one small glass. Its step scatters from glass to glass by 0.6 to 1.2 V, depending on the layer, so only the mean of many is a prediction. A state's shares are as the DFT code divides it among the atoms, and another division would give other shares.", "zero_of_the_shifts": "The blank only adds HfO₂ to HfO₂, which should shift nothing, yet its vacuum step lies 0.26 ± 0.05 V from that of the stack with no layer, for an unknown cause. So the zero of these shifts is unsure by about that much, and those from the blank were mostly more negative than the measured ones.", "threshold_shift_of_all_cells_V": {"mean": -0.291, "standard_error": 0.093, "cells": 126, "mean_from_the_stack_with_no_layer": -0.027}, "r2SCAN": {"vacuum_step_hafnia_less_silica_eV": -0.818, "slab_gap_eV": 4.54, "highest_filled_state_shares": {"Si": 0.0, "O": 0.95, "Hf": 0.05, "P": 0.0, "Al": 0.0}, "lowest_empty_state_shares": {"Si": 0.0, "O": 0.4, "Hf": 0.6, "P": 0.0, "Al": 0.0}, "threshold_shift_V": -0.656, "largest_force_left_eV_per_angstrom": 0.086, "dopants": {"Al": {"effective_coordination_number": 3.98, "oxygen_bond_angstrom": 1.768, "share_of_its_oxygens_on_Si": 0.0, "share_of_its_oxygens_on_Hf": 0.12}, "P": {"effective_coordination_number": 3.89, "oxygen_bond_angstrom": 1.534, "share_of_its_oxygens_on_Si": 0.1, "share_of_its_oxygens_on_Hf": 0.38}}, "Si_O_Si_bridges": 47, "oxygens_on_one_Si": 2, "O_O_bonds": 0}, "structure_from_the_learned_potentials": {"cell_angstrom": [10.5, 10.5, 30.0], "elements": "Si Si O O O O O Si O O Si O O O Si O O O Si O O Si Si O O O O Si O O O O Si O Si O Si O Si O O O O O Si O Si Si Si O O Si Si O O O O O O Si O O O O O Si O Si Si O Si O O O O Hf O Hf Hf Hf O O O O O O Hf Hf Hf O O O Hf Hf Hf O O O O O Hf O O O O Hf Hf O O Hf O Hf O O O Hf Hf O O O Hf Hf O O Hf O Hf Hf O Hf O Hf O O O O O O O O O O O O O O O O O O P P O Al O O P P O O O O P O O Al O O O P", "tags": "00011101010000001100100100011011000111101101111110000000010110110001011022212212211211211212211211212222111122221212121212111122212211111111222211111111111111111111111111", "positions_angstrom": [[7.484, 8.54, 6.261], [7.099, 0.85, 6.25], [1.597, 6.34, 5.919], [5.092, 0.617, 12.252], [5.269, 4.362, 12.154], [9.324, 8.518, 13.682], [4.735, 9.194, 8.928], [1.973, 9.025, 11.733], [6.748, 2.186, 5.383], [9.862, 0.891, 11.227], [2.865, 2.581, 6.386], [6.34, 3.605, 7.494], [8.898, 7.745, 6.308], [1.711, 3.65, 5.949], [1.023, 4.974, 6.56], [5.766, 0.5, 7.149], [2.709, 5.116, 12.512], [8.056, 4.502, 11.92], [5.43, 6.338, 6.025], [4.28, 2.982, 5.746], [6.617, 2.436, 11.054], [6.027, 9.98, 8.4], [9.657, 0.68, 8.08], [10.441, 3.283, 11.409], [5.428, 6.012, 7.64], [2.886, 7.628, 7.876], [1.308, 4.886, 8.162], [3.688, 3.974, 11.927], [1.561, 6.282, 10.397], [9.919, 5.189, 6.368], [6.551, 0.196, 9.791], [0.058, 5.653, 12.44], [6.574, 5.019, 8.276], [10.076, 2.051, 8.874], [5.82, 3.424, 5.953], [1.746, 1.782, 10.206], [5.677, 1.143, 10.789], [3.319, 2.523, 12.603], [1.568, 6.175, 12.032], [6.456, 7.503, 5.595], [4.334, 1.442, 9.939], [9.724, 5.202, 9.976], [7.07, 8.876, 7.809], [2.018, 7.637, 12.599], [6.617, 4.041, 11.271], [6.46, 4.817, 9.858], [9.628, 4.679, 11.505], [3.662, 0.975, 12.976], [9.644, 9.875, 10.732], [3.097, 2.569, 7.985], [2.08, 8.963, 5.79], [1.762, 10.338, 6.62], [2.645, 7.499, 6.271], [8.332, 1.097, 7.27], [2.472, 10.2, 8.064], [7.482, 9.965, 5.449], [10.321, 6.966, 8.319], [2.762, 8.832, 10.347], [4.007, 6.961, 5.582], [0.532, 5.838, 9.241], [2.582, 10.312, 12.567], [2.395, 1.121, 5.865], [9.471, 9.949, 9.131], [3.407, 3.823, 10.329], [0.201, 0.15, 6.949], [9.241, 6.435, 7.198], [7.943, 5.784, 7.889], [0.158, 2.041, 10.416], [3.154, 8.936, 8.798], [0.434, 9.104, 11.259], [3.104, 2.414, 9.572], [5.884, 4.93, 5.297], [5.637, 4.161, 22.687], [5.639, 7.661, 22.68], [8.164, 0.668, 22.881], [0.502, 7.535, 20.471], [8.161, 7.666, 22.878], [4.38, 0.661, 24.264], [7.954, 9.442, 19.183], [9.63, 4.163, 24.276], [2.91, 7.658, 22.871], [1.183, 9.436, 20.949], [4.437, 5.808, 20.454], [0.39, 0.674, 22.682], [8.62, 4.523, 15.522], [1.648, 5.956, 21.101], [4.382, 4.159, 24.269], [0.033, 0.549, 16.95], [5.452, 0.521, 20.608], [5.67, 2.413, 24.644], [7.339, 1.856, 14.985], [0.386, 4.161, 22.693], [9.63, 7.664, 24.265], [8.059, 2.272, 19.419], [0.674, 4.221, 20.532], [3.231, 2.407, 24.698], [1.036, 7.532, 18.569], [9.084, 7.982, 20.036], [0.422, 9.416, 24.627], [6.849, 5.947, 21.086], [1.798, 9.412, 23.16], [0.388, 7.66, 22.682], [2.914, 0.664, 22.873], [3.231, 9.409, 24.685], [9.75, 2.769, 20.327], [0.372, 0.772, 20.575], [5.508, 4.181, 20.536], [8.74, 2.278, 17.468], [8.48, 5.919, 24.697], [9.634, 0.665, 24.267], [5.641, 0.671, 22.685], [1.794, 2.411, 23.172], [9.297, 9.737, 17.719], [5.67, 9.412, 24.631], [1.696, 3.947, 18.862], [7.046, 5.914, 23.169], [2.776, 2.375, 18.979], [8.162, 4.164, 22.89], [7.224, 9.871, 15.586], [3.232, 5.914, 24.695], [8.056, 6.144, 19.492], [7.049, 9.416, 23.168], [1.736, 2.334, 20.981], [6.75, 7.721, 18.997], [1.029, 7.731, 16.687], [6.679, 0.65, 18.991], [4.379, 7.658, 24.259], [1.794, 5.908, 23.172], [8.483, 9.415, 24.696], [5.245, 7.653, 20.397], [0.421, 5.916, 24.643], [7.046, 2.415, 23.174], [4.3, 9.432, 20.346], [9.0, 0.428, 20.11], [6.799, 9.429, 21.042], [6.799, 2.355, 21.08], [9.813, 5.622, 20.2], [7.915, 0.113, 13.309], [9.446, 0.614, 15.226], [1.159, 1.049, 18.691], [8.482, 2.414, 24.703], [5.67, 5.913, 24.636], [0.422, 2.411, 24.646], [2.911, 4.16, 22.887], [5.147, 7.924, 15.865], [8.594, 5.92, 17.574], [1.171, 9.606, 16.313], [10.152, 6.541, 15.775], [3.785, 3.357, 15.761], [7.125, 4.179, 19.253], [7.987, 0.487, 14.844], [8.158, 9.03, 12.954], [4.315, 3.845, 18.216], [6.694, 8.228, 15.102], [4.288, 7.351, 18.217], [7.66, 6.838, 15.48], [4.789, 4.053, 16.804], [3.104, 1.853, 15.874], [3.725, 1.059, 14.664], [4.352, 2.319, 20.263], [4.776, 5.558, 16.401], [6.808, 8.38, 13.316], [4.254, 7.064, 16.766], [6.186, 3.571, 16.569], [1.608, 1.938, 15.83], [7.846, 3.074, 16.183], [8.324, 9.144, 11.398], [2.836, 7.054, 16.172], [3.598, 1.382, 17.232], [8.759, 5.957, 16.06]]}, "structure_after_r2SCAN": {"cell_angstrom": [10.5, 10.5, 30.0], "elements": "Si Si O O O O O Si O O Si O O O Si O O O Si O O Si Si O O O O Si O O O O Si O Si O Si O Si O O O O O Si O Si Si Si O O Si Si O O O O O O Si O O O O O Si O Si Si O Si O O O O Hf O Hf Hf Hf O O O O O O Hf Hf Hf O O O Hf Hf Hf O O O O O Hf O O O O Hf Hf O O Hf O Hf O O O Hf Hf O O O Hf Hf O O Hf O Hf Hf O Hf O Hf O O O O O O O O O O O O O O O O O O P P O Al O O P P O O O O P O O Al O O O P", "tags": "00011101010000001100100100011011000111101101111110000000010110110001011022212212211211211212211211212222111122221212121212111122212211111111222211111111111111111111111111", "positions_angstrom": [[7.484, 8.54, 6.261], [7.099, 0.85, 6.25], [1.597, 6.34, 5.919], [5.15, 0.508, 12.162], [5.272, 4.343, 12.159], [9.448, 8.178, 13.433], [4.735, 9.194, 8.928], [1.992, 8.952, 11.71], [6.748, 2.186, 5.383], [9.861, 0.804, 11.187], [2.865, 2.581, 6.386], [6.34, 3.605, 7.494], [8.898, 7.745, 6.308], [1.711, 3.65, 5.949], [1.023, 4.974, 6.56], [5.766, 0.5, 7.149], [2.694, 5.033, 12.524], [8.051, 4.483, 11.912], [5.43, 6.338, 6.025], [4.28, 2.982, 5.746], [6.612, 2.432, 11.031], [6.027, 9.98, 8.4], [9.657, 0.68, 8.08], [10.398, 3.215, 11.408], [5.428, 6.012, 7.64], [2.886, 7.628, 7.876], [1.308, 4.886, 8.162], [3.701, 3.912, 11.943], [1.56, 6.236, 10.403], [9.919, 5.189, 6.368], [6.599, 0.197, 9.756], [0.067, 5.58, 12.438], [6.574, 5.019, 8.276], [10.076, 2.051, 8.874], [5.82, 3.424, 5.953], [1.747, 1.749, 10.203], [5.705, 1.124, 10.743], [3.399, 2.435, 12.602], [1.57, 6.107, 12.035], [6.456, 7.503, 5.595], [4.347, 1.412, 9.909], [9.731, 5.163, 9.973], [7.07, 8.876, 7.809], [2.021, 7.574, 12.593], [6.611, 4.035, 11.266], [6.454, 4.809, 9.854], [9.624, 4.631, 11.5], [3.735, 0.864, 12.896], [9.672, 9.792, 10.662], [3.097, 2.569, 7.985], [2.08, 8.963, 5.79], [1.762, 10.338, 6.62], [2.645, 7.499, 6.271], [8.332, 1.097, 7.27], [2.472, 10.2, 8.064], [7.482, 9.965, 5.449], [10.321, 6.966, 8.319], [2.795, 8.755, 10.338], [4.007, 6.961, 5.582], [0.526, 5.824, 9.243], [2.602, 10.254, 12.503], [2.395, 1.121, 5.865], [9.488, 9.911, 9.071], [3.409, 3.778, 10.345], [0.201, 0.15, 6.949], [9.241, 6.435, 7.198], [7.943, 5.784, 7.889], [0.155, 1.987, 10.416], [3.154, 8.936, 8.798], [0.477, 9.049, 11.181], [3.107, 2.383, 9.569], [5.884, 4.93, 5.297], [5.933, 3.729, 22.474], [5.935, 7.229, 22.468], [8.461, 0.236, 22.669], [0.792, 7.11, 20.252], [8.458, 7.234, 22.666], [4.676, 0.229, 24.052], [8.245, 9.009, 18.958], [9.926, 3.731, 24.064], [3.206, 7.226, 22.659], [1.477, 9.002, 20.74], [4.751, 5.394, 20.264], [0.686, 0.242, 22.47], [8.911, 4.122, 15.3], [1.934, 5.53, 20.883], [4.678, 3.727, 24.057], [0.304, 0.178, 16.756], [5.756, 0.093, 20.402], [5.966, 1.981, 24.432], [7.548, 1.457, 14.907], [0.682, 3.729, 22.481], [9.927, 7.232, 24.052], [8.36, 1.838, 19.228], [0.948, 3.802, 20.33], [3.527, 1.975, 24.486], [1.31, 7.184, 18.341], [9.376, 7.552, 19.812], [0.718, 8.984, 24.415], [7.158, 5.52, 20.869], [2.095, 8.98, 22.947], [0.684, 7.228, 22.47], [3.21, 0.232, 22.661], [3.528, 8.977, 24.473], [10.049, 2.322, 20.139], [0.652, 0.331, 20.374], [5.807, 3.757, 20.315], [9.042, 1.892, 17.272], [8.777, 5.487, 24.485], [9.93, 0.233, 24.055], [5.937, 0.239, 22.472], [2.091, 1.979, 22.96], [9.612, 9.304, 17.496], [5.966, 8.98, 24.419], [1.992, 3.521, 18.672], [7.343, 5.482, 22.957], [3.047, 1.951, 18.849], [8.458, 3.732, 22.678], [7.493, 9.45, 15.458], [3.528, 5.482, 24.483], [8.342, 5.725, 19.271], [7.345, 8.984, 22.956], [2.032, 1.901, 20.778], [7.036, 7.295, 18.774], [1.272, 7.401, 16.472], [6.984, 0.221, 18.775], [4.675, 7.226, 24.047], [2.09, 5.476, 22.96], [8.779, 8.983, 24.484], [5.55, 7.239, 20.207], [0.717, 5.484, 24.431], [7.342, 1.983, 22.962], [4.6, 9.015, 20.172], [9.291, -0.014, 19.897], [7.108, 8.992, 20.823], [7.105, 1.927, 20.867], [10.112, 5.198, 19.943], [8.034, -0.219, 13.188], [9.683, 0.225, 15.028], [1.433, 0.628, 18.497], [8.779, 1.982, 24.491], [5.966, 5.481, 24.424], [0.718, 1.979, 24.434], [3.207, 3.728, 22.674], [5.405, 7.563, 15.732], [8.849, 5.519, 17.338], [1.462, 9.273, 16.073], [10.404, 6.186, 15.552], [4.001, 3.054, 15.696], [7.434, 3.747, 19.041], [8.206, 0.103, 14.726], [8.258, 8.721, 12.776], [4.654, 3.465, 18.12], [6.932, 7.825, 14.94], [4.522, 7.02, 18.077], [7.91, 6.422, 15.235], [5.067, 3.716, 16.695], [3.326, 1.559, 15.782], [3.922, 0.812, 14.548], [4.649, 1.876, 20.1], [5.033, 5.219, 16.303], [6.933, 8.039, 13.152], [4.496, 6.723, 16.63], [6.45, 3.246, 16.376], [1.831, 1.653, 15.748], [8.109, 2.714, 16.028], [8.38, 8.937, 11.226], [3.091, 6.711, 16.009], [3.856, 1.01, 17.089], [9.025, 5.566, 15.828]]}, "run_times": ["melt and quench of 2 cells with the learned potential PET-MAD, 64 runs (170 atoms): 2,314 to 6,516 s each on 4 vCPUs (AMD EPYC, Intel Xeon).", "r²SCAN relaxation, 128 runs (170 atoms): 113 to 1,440 s each on 16 vCPUs (AMD EPYC, Intel Xeon).", "HSE06 single point, 3 runs (170 atoms): 576 to 967 s each on 16 vCPUs (AMD EPYC, Intel Xeon)."]}